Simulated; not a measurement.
{"formula": "La6Rh3C", "space_group": "P2_1/c", "property": "orbital make-up of the electronic states", "method": {"name": "r²SCAN, with Löwdin's projections of the states", "program": "our DFT code", "known_error": "In our tests on 61 crystals, our DFT code and VASP agreed within 0.05 eV on a centre and 1 point on a share nine times in ten, but another choice of orbitals often changes a share by 10 to 60% of itself, and typically moves a centre by 0.1 eV, or by 0.3 for an early metal's d and 0.7 for a metal's p."}, "notes": ["Our DFT code projects the states on free atoms' orbitals, made orthogonal by Löwdin's method, and our own script averages over energy, so counts and shares are approximate.", "A shell's centre is the mean energy of the middle 80% of its filled states, over all its element's atoms, and its marks are the means around their 10% and 90% points. Its count includes its share of the bonds, so a formally empty shell has one too.", "Energies are from the Fermi level, and states are counted down to −12 eV, or −17 for La 5d and C 2p. A shell may have gaps between its marks, so its centre is a mean and needn't be a level. Weight in a distant band can pull a mark far out, and the centre too.", "Densities of states are of both spins, and are converged to about 5%, except beside narrow peaks and in dips. Those at the Fermi level are averaged over about 0.1 eV, so beside a steep edge they take in its tail.", "The rest of the states lies in shells that aren't named, such as most elements' outer s, or in no orbital, as between the atoms. Most metals' empty p shells aren't projected on, so their neighbours' counts and shares take in part of that weight.", "The d shell of La is wide enough to take in part of the neighbours' states, so its weight in the filled states and at the Fermi level can be too high.", "The f shell of La is empty in the free atom, so its count is mixed in from other states, and its weight in the filled states and at the Fermi level depends much on the projection."], "structure": {"cell": {"a": 6.946, "b": 7.459, "c": 12.416, "beta": 123.35}, "sites": [["La", "4e", 0.127, 0.065, 0.263], ["La", "4e", 0.259, 0.6683, 0.0689], ["La", "4e", 0.4041, 0.1906, 0.072], ["Rh", "2a", 0, 0, 0], ["Rh", "4e", 0.2707, 0.0971, 0.7398], ["C", "2d", 0.5, 0, 0.5]], "relaxed_in": "r²SCAN", "starting_structure": "a calculated one from the Alexandria database"}, "values": {"filled_shells": {"La 5d": {"electrons_per_atom": 2.0, "centre_eV": -1.96, "lower_mark_eV": -4.0, "upper_mark_eV": -0.3}, "La 4f": {"electrons_per_atom": 0.2, "centre_eV": -1.8, "lower_mark_eV": -3.0, "upper_mark_eV": -0.3}, "Rh 4d": {"electrons_per_atom": 8.4, "centre_eV": -2.45, "lower_mark_eV": -3.1, "upper_mark_eV": -1.8}, "C 2p": {"electrons_per_atom": 3.1, "centre_eV": -1.69, "lower_mark_eV": -2.9, "upper_mark_eV": -0.7}}, "states_at_the_fermi_level_per_eV_per_atom": 0.68, "mean_states_per_eV_per_atom_in_ranges_from_the_fermi_level": {"−1.5 to 0 eV": 0.61, "−0.3 to 0 eV": 0.69, "0 to 0.3 eV": 0.76, "0 to 1.5 eV": 1.01}, "shares_at_the_fermi_level_percent": {"La 5d": 62, "Rh 4d": 9, "La 4f": 5, "C 2p": 3, "the rest": 20}, "states_at_the_fermi_level_per_eV_per_atom_of_its_element": {"La 5d": 0.7, "La 4f": 0.063, "Rh 4d": 0.2, "C 2p": 0.23}}, "ground_state": {"method": "r²SCAN", "program": "our DFT code", "energy_above_hull_meV_per_atom": 75, "magnetic_order": "none"}, "notes_on_the_results": {"notes": ["Within 1.5 eV of the Fermi level the density of states, per eV and atom and averaged over about 0.1 eV, is highest (1.33) at the upper end of that range. Within 1.5 eV of the Fermi level it is lowest (0.38) at −0.85 eV."]}, "run_times": {"this_property": ["Our DFT code, r²SCAN single point with density of states (20 atoms, 100 k-points, 630-point k-mesh for the density of states): 3.5 min on 16 vCPUs (Intel Xeon)."]}}